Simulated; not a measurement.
{"conductor": "Au (fcc)", "space_group": "Fm-3m (225)", "shape": "a free-standing wire along [100]", "atoms_in_the_bare_cut's_repeat": "Au45", "nominal_diameter_nm_at_r²SCAN's_lattice": 1.56, "series": ["The wires of Au (fcc) along [100]"], "about": "The ballistic conductance counts the channels that are open along the current, with the atoms at rest. It's the most that this perfect periodic structure could pass, with ideal contacts, and isn't a resistivity: a real line conducts far less once it's longer than a mean free path, and roughness can scatter its surface's states most.", "method": "Plane-wave PAW DFT in VASP, in r²SCAN, PBEsol and RPBE, at 450 eV, with the datasets Au, about 11 Å of vacuum and no dipole correction. The structure is r²SCAN's, and in PBEsol and RPBE it's scaled evenly to that method's own bulk volume, without being relaxed again. The self-consistent run, which gives the work function, has a Gaussian smearing of 0.06 eV, and k-points that span 60 Å or more. In its fixed potential we took the bands and their slopes at 42 k-points in r²SCAN, on a mesh that is 3 times as fine near the Fermi level. Our own script then continued each level linearly across its cell of that mesh, found the chemical potential at 300 K, and averaged the number of open channels over the electrons' energies. The bulk's values are calculated likewise, along the same direction. The nominal diameter and cross-section are those of a cylinder that holds the conductor's atoms at the bulk's mean volume for an atom. The excess energy is at 0 K, over as much of the bulk crystal as its atoms make. 1 fΩ m² is 10⁻¹⁵ Ω m², and one quantum is 77.5 µS.", "structure_found_by": "Of the round cuts of about this diameter through the crystal, we took the one that breaks the fewest bonds for its girth, by a count of bonds and not by DFT. It keeps r²SCAN's bulk lattice along its axis, in the shortest repeat. PBEsol relaxed all its atoms, both as cut and from a shaken start with no symmetry. The shaken one ended no lower, to within 12 meV, so r²SCAN then relaxed the other. Longer repeats and other packings weren't searched, so it needn't be the lowest form, and a real wire might reconstruct or break up. r²SCAN's relaxation has 0.1 eV of smearing, and k-points that span 40 Å or more. With those it also tried a start with parallel moments and one with mixed signs. No moment of 0.1 μB stayed that lowers the cell by 3 meV, so the final runs start with no spin.", "tests": "Our sums gave free electrons' exact conductance within 1% in one, two and three dimensions, but they can miscount at a node or a small gap, usually upwards, unless the mesh there is very fine. Several metals' bulk conductances are within about 1% of those that a second code, our DFT code, gave by another method, and CoSi's and CuAl2's within 3%. A finer mesh moved most tested bulks' by at most about 1%. In six wires, of Cu, Ru, Mo, NiAl, CoSi and NbAs, a cutoff of 600 eV, 5 Å more vacuum or denser k-points in the self-consistent run moved r²SCAN's conductance by at most 1.3%, its excess energy by 0.2% and its work function by 0.09 eV (2%). Two other settings matter more. ", "lab_check": "The conductance hasn't been checked against measurements. The work functions missed our check, on 24 clean faces of ten elements, in films of 1.5 nm or more, against Derry, Kern and Worth's recommended values (as arXiv:1902.07811 quotes them). On average r²SCAN's were 0.28 eV (5.9%) off, PBEsol's 0.20 eV (4.2%) and RPBE's 0.41 eV (8.7%), mostly too low, where our mark was 5%. Their changes between faces were 38 to 43% off, against a mark of 35%, though about 89% had the right sign.", "results": {"r²SCAN": {"ballistic_conductance_along": {"[100]": {"in_quanta_of_2e2_over_h": 16.9, "per_area_of_the_cross_section_per_fOhm_m2": 0.685, "the_bulk's_per_fOhm_m2": 0.867, "over_the_bulk's": 0.79, "quanta_with_the_chemical_potential_shifted_by_eV": {"-0.2": 19.7, "-0.1": 18.7, "+0.1": 20.2, "+0.2": 18.2}, "conductivity_over_the_bulk's_if_all_states_had_one_lifetime": 0.686}}, "density_of_states_at_the_chemical_potential_per_eV_and_atom_of_the_conductor": 0.234, "the_bulk's_density_of_states": 0.27, "work_function_eV": 5.01, "excess_energy_eV_per_atom": 0.32, "excess_energy_per_nominal_surface_J_m2": 1.14}, "PBEsol": {"lengths_scaled_by": 0.9891, "ballistic_conductance_along": {"[100]": {"in_quanta_of_2e2_over_h": 17.3, "per_area_of_the_cross_section_per_fOhm_m2": 0.714, "the_bulk's_per_fOhm_m2": 0.883, "over_the_bulk's": 0.808, "quanta_with_the_chemical_potential_shifted_by_eV": {"-0.2": 18.3, "-0.1": 18.4, "+0.1": 20.2, "+0.2": 17.6}, "conductivity_over_the_bulk's_if_all_states_had_one_lifetime": 0.678}}, "density_of_states_at_the_chemical_potential_per_eV_and_atom_of_the_conductor": 0.255, "the_bulk's_density_of_states": 0.284, "work_function_eV": 5.1, "excess_energy_eV_per_atom": 0.358, "excess_energy_per_nominal_surface_J_m2": 1.3}, "RPBE": {"lengths_scaled_by": 1.0173, "ballistic_conductance_along": {"[100]": {"in_quanta_of_2e2_over_h": 17.8, "per_area_of_the_cross_section_per_fOhm_m2": 0.694, "the_bulk's_per_fOhm_m2": 0.839, "over_the_bulk's": 0.827, "quanta_with_the_chemical_potential_shifted_by_eV": {"-0.2": 19.3, "-0.1": 18.4, "+0.1": 20.4, "+0.2": 18.0}, "conductivity_over_the_bulk's_if_all_states_had_one_lifetime": 0.704}}, "density_of_states_at_the_chemical_potential_per_eV_and_atom_of_the_conductor": 0.258, "the_bulk's_density_of_states": 0.295, "work_function_eV": 4.85, "excess_energy_eV_per_atom": 0.208, "excess_energy_per_nominal_surface_J_m2": 0.71}}, "agreement_on_the_conductance_per_area": {"[100]": {"range_across_methods_as_percent_of_their_mean": 4, "it_is": "below the bulk's in every method"}}, "inside_the_wire": {"about": "In r²SCAN. The shares of the conductance along [100] weigh each state by its projections on the atoms' spheres, which favour d orbitals.", "a_bond_joins_atoms_of_the_ideal_cut_within_A": 3.5, "percent_of_the_bulk's_bonds_lost": 19, "mean_change_in_a_bond's_length_percent": -0.6, "widest_distance_across_between_nuclei_A": 14.4, "percent_of_atoms_that_lost_a_bond": 53, "percent_of_the_conductance_on_those": 52}, "structure_in_r²SCAN": {"repeat_A": [[4.1272, 0.0, 0.0]], "currents'_directions": {"[100]": [1.0, 0.0, 0.0]}, "atoms_A": [["Au", 0.0, 6.475, 11.215], ["Au", 2.064, 7.913, 9.777], ["Au", 2.064, 7.913, 12.653], ["Au", 2.064, 5.037, 9.777], ["Au", 2.064, 5.037, 12.653], ["Au", 0.0, 9.386, 11.215], ["Au", 0.0, 6.475, 8.303], ["Au", 0.0, 6.475, 14.127], ["Au", 0.0, 3.564, 11.215], ["Au", 0.0, 9.373, 8.317], ["Au", 0.0, 9.373, 14.114], ["Au", 0.0, 3.577, 8.317], ["Au", 0.0, 3.577, 14.114], ["Au", 2.064, 10.766, 12.636], ["Au", 2.064, 5.054, 6.922], ["Au", 2.064, 7.896, 15.508], ["Au", 2.064, 2.184, 9.794], ["Au", 2.064, 10.766, 9.794], ["Au", 2.064, 7.896, 6.922], ["Au", 2.064, 5.054, 15.508], ["Au", 2.064, 2.184, 12.636], ["Au", 0.0, 12.541, 11.215], ["Au", 0.0, 6.475, 5.148], ["Au", 0.0, 6.475, 17.282], ["Au", 0.0, 0.409, 11.215], ["Au", 2.064, 10.85, 6.839], ["Au", 2.064, 10.85, 15.591], ["Au", 2.064, 2.1, 6.839], ["Au", 2.064, 2.1, 15.591], ["Au", 0.0, 12.21, 14.213], ["Au", 0.0, 3.478, 5.479], ["Au", 0.0, 9.472, 16.951], ["Au", 0.0, 0.74, 8.217], ["Au", 0.0, 12.21, 8.217], ["Au", 0.0, 9.472, 5.479], ["Au", 0.0, 3.477, 16.951], ["Au", 0.0, 0.74, 14.213], ["Au", 2.064, 13.485, 9.614], ["Au", 2.064, 4.875, 4.204], ["Au", 2.064, 8.075, 18.226], ["Au", 2.064, -0.535, 12.816], ["Au", 2.064, 8.076, 4.204], ["Au", 2.064, 13.485, 12.816], ["Au", 2.064, -0.535, 9.614], ["Au", 2.064, 4.874, 18.226]]}, "run_times": ["r²SCAN relaxation of a bulk crystal, in VASP, 2 runs (1 atoms): 11 to 29 s each on 16 vCPUs (AMD EPYC, Intel Xeon).", "r²SCAN bands of a bulk crystal, in VASP (1 atoms): 140 s on 16 vCPUs (AMD EPYC).", "PBEsol relaxation of a bulk crystal, in VASP, 2 runs (1 atoms): 5 to 12 s each on 16 vCPUs (AMD EPYC).", "PBEsol bands of a bulk crystal, in VASP (1 atoms): 50 s on 16 vCPUs (AMD EPYC).", "RPBE relaxation of a bulk crystal, in VASP, 2 runs (1 atoms): 8 to 11 s each on 16 vCPUs (AMD EPYC).", "RPBE bands of a bulk crystal, in VASP (1 atoms): 76 s on 16 vCPUs (Intel Xeon).", "PBEsol relaxation of a wire, in VASP, 2 runs (45 atoms): 2,048 to 2,525 s each on 32 vCPUs (AMD EPYC).", "r²SCAN relaxation of a wire, in VASP (45 atoms): 5,381 s on 32 vCPUs (AMD EPYC).", "r²SCAN single point of a wire, in VASP, 2 runs (45 atoms): 2,791 to 2,833 s each on 32 vCPUs (Intel Xeon).", "r²SCAN bands of a wire, in VASP (45 atoms): 6,567 s on 32 vCPUs (Intel Xeon).", "r²SCAN single point of a bulk crystal, in VASP (1 atoms): 58 s on 16 vCPUs (AMD EPYC).", "PBEsol bands of a wire, in VASP (45 atoms): 2,728 s on 32 vCPUs (AMD EPYC).", "PBEsol single point of a bulk crystal, in VASP (1 atoms): 14 s on 16 vCPUs (AMD EPYC).", "RPBE bands of a wire, in VASP (45 atoms): 3,535 s on 32 vCPUs (AMD EPYC).", "RPBE single point of a bulk crystal, in VASP (1 atoms): 17 s on 16 vCPUs (Intel Xeon)."]}